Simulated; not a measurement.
{"material": "monolayer antimonene on Au(111)", "family": "contacts to monolayer semiconductors", "design": {"channel": "antimonene", "contact": "Au", "face": null}, "system": "monolayer antimonene on Au(111)", "channel": "antimonene", "contact": "Au", "contact_structure": "fcc", "contact_face": "(111)", "method": "One unstrained sheet on a slab of the contact, relaxed in r²SCAN+rVV10 by our DFT code, with 0.1 eV of Gaussian smearing, from a structure that the learned potential PET-MAD had chosen and relaxed. The free sheet's HSE06 band edges, with spin–orbit shifts from r²SCAN in VASP, are placed by the electrostatic potential at the sheet's innermost atoms. The values are the cells' weighted mean.", "check_against_measurements": {"summary": "Against published spectra of 18 monolayers on clean conductors (such as those of Bruix et al.), hole barriers were 0.20 eV off (root mean square, and 0.64 at worst), and the change from one channel to another 0.13 eV off, while three monolayer transistors' electron barriers (Xing et al. and Liu et al.) were 0.16 to 0.63 eV under the calculated ones. The change from one contact to another is much less sure: in those spectra it was 0.23 eV off, no better than predicting no change (0.20), and in devices, mostly of thicker flakes that were calculated as one sheet, it was 0.34 eV off against 0.42, a gain that rests on one laboratory's series, with only 5 of 14 large calculated changes measured at half their size or more. One more measured contact gave no result, as its relaxation didn't settle. A later comparison, with one spectrum each of MoSSe, WSSe, PtTe₂, phosphorene, arsenene and PbI₂ (such as that of Sakano et al.), was worse: their hole barriers were 0.38 eV off (0.73 for phosphorene), and a change of channel 0.41 eV, against 0.73 for predicting none. Beyond those, only the dichalcogenides of Mo and W, PtSe₂, InSe and GaSe were compared. The other properties, the metallic compounds and most of the other contacts weren't.", "properties": {"electron barrier": {"bar": "missed, with an error of 0.23 eV in a change of contact in spectra, against 0.20 for predicting no change, though it met the bar in devices and, over all the spectra, for a change of channel", "least_change_taken_as_resolved": "0.45 eV"}, "hole barrier": {"bar": "missed, with an error of 0.23 eV in a change of contact in spectra, against 0.20 for predicting no change, though it met the bar in devices and, over all the spectra, for a change of channel", "least_change_taken_as_resolved": "0.45 eV"}}, "failed": {"a barrier's change between two contacts, against spectra": "an error in a change of 0.23 eV, against a bar of 0.40 and 0.20 for predicting no change, though it beat that against devices"}}, "limits": "This is an ideal, clean and static contact to an undoped sheet, unlike a metal that is evaporated straight onto one. The free sheet's edges are moved rigidly, which leaves out the contact's screening of the gap and the mixing of their states. Barriers read from transistors can be far lower. Only pure Fe, Co and Ni have spin, and no charge density wave is looked for, though a contact's free top layer can relax into one. The sheet can shift one thin slab's work function by up to about 0.3 eV.", "caution": "Some of these results are doubtful; see the notes after them.", "definitions": "The electron barrier is the sheet's conduction edge less the Fermi level, and the hole barrier the Fermi level less its valence edge. The spacing is between the two facing planes of atoms. The work of separation parts the two without letting either relax.", "free_sheet": {"structure": "buckled honeycomb", "lattice_A": [4.071, 4.071], "ionisation_energy_eV": 4.9, "electron_affinity_eV": 3.431}, "values": {"electron_barrier_eV": 0.771, "hole_barrier_eV": 0.698, "work_function_of_slab_underside_eV": 5.189, "vacuum_level_change_on_adding_sheet_eV": -0.894, "rigid_work_of_separation_J_per_m2": 1.015, "spacing_between_outer_planes_A": 2.552}, "cells": [{"contact_thickness": "4 planes", "contact_strains": [0.0125, 0.0125], "area_A2": 186.55, "weight": 0.5, "values": {"electron_barrier_eV": 0.718, "hole_barrier_eV": 0.752, "work_function_of_slab_underside_eV": 5.173, "vacuum_level_change_on_adding_sheet_eV": -0.927, "rigid_work_of_separation_J_per_m2": 1.042, "spacing_between_outer_planes_A": 2.549}, "largest_force_eV_per_A": 0.028, "structure_from_learned_potential": {"cell_A": [[-4.071, 14.101, 0.0], [-10.177, -10.576, 0.0], [0.0, 0.0, 25.489]], "symbols": ["Sb", "Sb", "Sb", "Sb", "Sb", "Sb", "Sb", "Sb", "Sb", "Sb", "Sb", "Sb", "Sb", "Sb", "Sb", "Sb", "Sb", "Sb", "Sb", "Sb", "Sb", "Sb", "Sb", "Sb", "Sb", "Sb", "Au", "Au", "Au", "Au", "Au", "Au", "Au", "Au", "Au", "Au", "Au", "Au", "Au", "Au", "Au", "Au", "Au", "Au", "Au", "Au", "Au", "Au", "Au", "Au", "Au", "Au", "Au", "Au", "Au", "Au", "Au", "Au", "Au", "Au", "Au", "Au", "Au", "Au", "Au", "Au", "Au", "Au", "Au", "Au", "Au", "Au", "Au", "Au", "Au", "Au", "Au", "Au", "Au", "Au", "Au", "Au", "Au", "Au", "Au", "Au", "Au", "Au", "Au", "Au", "Au", "Au", "Au", "Au", "Au", "Au", "Au", "Au", "Au", "Au", "Au", "Au", "Au", "Au", "Au", "Au", "Au", "Au", "Au", "Au", "Au", "Au", "Au", "Au", "Au", "Au", "Au", "Au", "Au", "Au", "Au", "Au", "Au", "Au", "Au", "Au"], "positions_A": [[-17.141, -0.578, 16.696], [-15.107, 0.551, 18.431], [-19.264, 2.901, 16.802], [-17.156, 4.093, 18.337], [-21.244, 6.404, 16.649], [-19.256, 7.528, 18.466], [-15.127, 2.867, 16.708], [-13.201, 4.164, 18.456], [-17.162, 6.499, 16.763], [-15.141, 7.665, 18.454], [-19.191, 9.931, 16.906], [-17.137, 11.16, 18.468], [-13.158, 6.473, 16.686], [-11.083, 7.539, 18.385], [-15.15, 9.974, 16.743], [-13.126, 11.2, 18.428], [-17.204, 13.472, 16.685], [-15.183, 14.594, 18.413], [-9.059, 6.439, 16.624], [-7.082, 7.652, 18.361], [-11.044, 9.992, 16.883], [-8.958, 11.142, 18.489], [-13.11, 13.497, 16.681], [-11.142, 14.679, 18.426], [-15.189, 17.034, 16.929], [-13.024, 18.228, 18.382], [-3.268, 11.317, 14.167], [-5.279, 9.176, 14.217], [-12.6, -2.107, 14.167], [-7.313, 7.054, 14.146], [-4.466, 6.37, 14.21], [-1.637, 5.608, 14.162], [-9.359, 4.909, 14.147], [-6.52, 4.27, 14.17], [-3.678, 3.529, 14.156], [-0.813, 2.792, 14.207], [-11.38, 2.8, 14.219], [-8.55, 2.085, 14.202], [-5.682, 1.423, 14.209], [-2.852, 0.706, 14.135], [0.012, 0.023, 14.152], [-10.578, -0.015, 14.154], [-7.698, -0.721, 14.162], [-4.87, -1.417, 14.166], [-2.055, -2.111, 14.204], [-9.786, -2.831, 14.159], [-6.95, -3.533, 14.2], [-4.098, -4.252, 14.159], [-8.968, -5.648, 14.222], [-6.104, -6.332, 14.161], [-8.093, -8.469, 14.166], [-13.026, 2.35, 11.791], [-4.885, 10.811, 11.791], [-12.212, -0.47, 11.791], [-6.92, 8.696, 11.791], [-4.071, 7.991, 11.791], [-11.398, -3.29, 11.791], [-8.955, 6.58, 11.791], [-6.106, 5.875, 11.791], [-3.256, 5.17, 11.791], [-10.584, -6.11, 11.791], [-10.991, 4.465, 11.791], [-8.141, 3.76, 11.791], [-5.292, 3.055, 11.791], [-2.442, 2.35, 11.791], [-9.77, -8.931, 11.791], [-10.177, 1.645, 11.791], [-7.327, 0.94, 11.791], [-4.478, 0.235, 11.791], [-1.628, -0.47, 11.791], [-9.362, -1.175, 11.791], [-6.513, -1.88, 11.791], [-3.664, -2.585, 11.791], [-8.548, -3.995, 11.791], [-5.699, -4.7, 11.791], [-7.734, -6.816, 11.791], [-12.619, 3.995, 9.414], [-4.478, 12.456, 9.414], [-11.805, 1.175, 9.414], [-6.513, 10.341, 9.414], [-3.664, 9.636, 9.414], [-10.991, -1.645, 9.414], [-8.548, 8.226, 9.414], [-5.699, 7.521, 9.414], [-2.849, 6.816, 9.414], [-10.177, -4.465, 9.414], [-10.584, 6.11, 9.414], [-7.734, 5.405, 9.414], [-4.885, 4.7, 9.414], [-2.035, 3.995, 9.414], [-9.362, -7.286, 9.414], [-9.77, 3.29, 9.414], [-6.92, 2.585, 9.414], [-4.071, 1.88, 9.414], [-1.221, 1.175, 9.414], [-8.955, 0.47, 9.414], [-6.106, -0.235, 9.414], [-3.256, -0.94, 9.414], [-8.141, -2.35, 9.414], [-5.292, -3.055, 9.414], [-7.327, -5.17, 9.414], [-8.141, -8.461, 7.0], [0.0, 0.0, 7.0], [-11.398, 2.82, 7.0], [-2.035, -2.115, 7.0], [-3.256, 11.281, 7.0], [-10.584, 0.0, 7.0], [-4.071, -4.23, 7.0], [-5.292, 9.166, 7.0], [-12.619, -2.115, 7.0], [-9.77, -2.82, 7.0], [-6.106, -6.346, 7.0], [-7.327, 7.05, 7.0], [-4.478, 6.346, 7.0], [-1.628, 5.64, 7.0], [-8.955, -5.64, 7.0], [-9.362, 4.935, 7.0], [-6.513, 4.23, 7.0], [-3.664, 3.525, 7.0], [-10.991, -7.756, 7.0], [-8.548, 2.115, 7.0], [-5.699, 1.41, 7.0], [-2.849, 0.705, 7.0], [-7.734, -0.705, 7.0], [-4.885, -1.41, 7.0], [-6.92, -3.525, 7.0]]}, "structure_after_dft": {"cell_A": [[-4.071, 14.101, 0.0], [-10.177, -10.576, 0.0], [0.0, 0.0, 25.489]], "symbols": ["Sb", "Sb", "Sb", "Sb", "Sb", "Sb", "Sb", "Sb", "Sb", "Sb", "Sb", "Sb", "Sb", "Sb", "Sb", "Sb", "Sb", "Sb", "Sb", "Sb", "Sb", "Sb", "Sb", "Sb", "Sb", "Sb", "Au", "Au", "Au", "Au", "Au", "Au", "Au", "Au", "Au", "Au", "Au", "Au", "Au", "Au", "Au", "Au", "Au", "Au", "Au", "Au", "Au", "Au", "Au", "Au", "Au", "Au", "Au", "Au", "Au", "Au", "Au", "Au", "Au", "Au", "Au", "Au", "Au", "Au", "Au", "Au", "Au", "Au", "Au", "Au", "Au", "Au", "Au", "Au", "Au", "Au", "Au", "Au", "Au", "Au", "Au", "Au", "Au", "Au", "Au", "Au", "Au", "Au", "Au", "Au", "Au", "Au", "Au", "Au", "Au", "Au", "Au", "Au", "Au", "Au", "Au", "Au", "Au", "Au", "Au", "Au", "Au", "Au", "Au", "Au", "Au", "Au", "Au", "Au", "Au", "Au", "Au", "Au", "Au", "Au", "Au", "Au", "Au", "Au", "Au", "Au"], "positions_A": [[-17.164, -0.601, 16.647], [-15.116, 0.542, 18.322], [-19.249, 2.896, 16.776], [-17.167, 4.082, 18.327], [-21.254, 6.414, 16.557], [-19.266, 7.53, 18.367], [-15.161, 2.887, 16.664], [-13.195, 4.154, 18.353], [-17.18, 6.459, 16.725], [-15.138, 7.655, 18.346], [-19.202, 9.934, 16.828], [-17.152, 11.164, 18.369], [-13.156, 6.461, 16.603], [-11.078, 7.53, 18.281], [-15.149, 9.982, 16.682], [-13.129, 11.199, 18.348], [-17.188, 13.479, 16.618], [-15.173, 14.612, 18.334], [-9.049, 6.457, 16.521], [-7.083, 7.628, 18.291], [-11.058, 9.99, 16.817], [-8.978, 11.126, 18.413], [-13.129, 13.497, 16.612], [-11.154, 14.695, 18.32], [-15.186, 17.03, 16.839], [-13.038, 18.247, 18.267], [-3.273, 11.323, 14.139], [-5.295, 9.18, 14.141], [-12.613, -2.082, 14.131], [-7.318, 7.046, 14.112], [-4.464, 6.379, 14.162], [-1.661, 5.605, 14.14], [-9.373, 4.904, 14.114], [-6.522, 4.276, 14.126], [-3.672, 3.54, 14.141], [-0.793, 2.785, 14.142], [-11.388, 2.783, 14.161], [-8.544, 2.08, 14.136], [-5.676, 1.441, 14.14], [-2.851, 0.72, 14.091], [0.009, 0.012, 14.128], [-10.555, -0.029, 14.123], [-7.686, -0.731, 14.134], [-4.872, -1.406, 14.154], [-2.073, -2.107, 14.147], [-9.812, -2.85, 14.124], [-6.956, -3.518, 14.163], [-4.104, -4.246, 14.131], [-8.973, -5.649, 14.133], [-6.107, -6.314, 14.122], [-8.083, -8.477, 14.127], [-13.026, 2.35, 11.772], [-4.885, 10.811, 11.772], [-12.212, -0.47, 11.772], [-6.92, 8.696, 11.772], [-4.071, 7.991, 11.772], [-11.398, -3.29, 11.772], [-8.955, 6.58, 11.772], [-6.106, 5.875, 11.772], [-3.256, 5.17, 11.772], [-10.584, -6.11, 11.772], [-10.991, 4.465, 11.772], [-8.141, 3.76, 11.772], [-5.292, 3.055, 11.772], [-2.442, 2.35, 11.772], [-9.77, -8.931, 11.772], [-10.177, 1.645, 11.772], [-7.327, 0.94, 11.772], [-4.478, 0.235, 11.772], [-1.628, -0.47, 11.772], [-9.362, -1.175, 11.772], [-6.513, -1.88, 11.772], [-3.664, -2.585, 11.772], [-8.548, -3.995, 11.772], [-5.699, -4.7, 11.772], [-7.734, -6.816, 11.772], [-12.619, 3.995, 9.446], [-4.478, 12.456, 9.446], [-11.805, 1.175, 9.446], [-6.513, 10.341, 9.446], [-3.664, 9.636, 9.446], [-10.991, -1.645, 9.446], [-8.548, 8.226, 9.446], [-5.699, 7.521, 9.446], [-2.849, 6.816, 9.446], [-10.177, -4.465, 9.446], [-10.584, 6.11, 9.446], [-7.734, 5.405, 9.446], [-4.885, 4.7, 9.446], [-2.035, 3.995, 9.446], [-9.362, -7.286, 9.446], [-9.77, 3.29, 9.446], [-6.92, 2.585, 9.446], [-4.071, 1.88, 9.446], [-1.221, 1.175, 9.446], [-8.955, 0.47, 9.446], [-6.106, -0.235, 9.446], [-3.256, -0.94, 9.446], [-8.141, -2.35, 9.446], [-5.292, -3.055, 9.446], [-7.327, -5.17, 9.446], [-8.141, -8.461, 7.099], [0.0, 0.0, 7.099], [-11.398, 2.82, 7.099], [-2.035, -2.115, 7.099], [-3.256, 11.281, 7.099], [-10.584, 0.0, 7.099], [-4.071, -4.23, 7.099], [-5.292, 9.166, 7.099], [-12.619, -2.115, 7.099], [-9.77, -2.82, 7.099], [-6.106, -6.346, 7.099], [-7.327, 7.05, 7.099], [-4.478, 6.346, 7.099], [-1.628, 5.64, 7.099], [-8.955, -5.64, 7.099], [-9.362, 4.935, 7.099], [-6.513, 4.23, 7.099], [-3.664, 3.525, 7.099], [-10.991, -7.756, 7.099], [-8.548, 2.115, 7.099], [-5.699, 1.41, 7.099], [-2.849, 0.705, 7.099], [-7.734, -0.705, 7.099], [-4.885, -1.41, 7.099], [-6.92, -3.525, 7.099]]}}, {"contact_thickness": "5 planes", "contact_strains": [0.0125, 0.0125], "area_A2": 186.55, "weight": 0.5, "values": {"electron_barrier_eV": 0.825, "hole_barrier_eV": 0.644, "work_function_of_slab_underside_eV": 5.206, "vacuum_level_change_on_adding_sheet_eV": -0.861, "rigid_work_of_separation_J_per_m2": 0.988, "spacing_between_outer_planes_A": 2.554}, "largest_force_eV_per_A": 0.012, "structure_from_learned_potential": {"cell_A": [[-4.071, 14.101, 0.0], [-10.177, -10.576, 0.0], [0.0, 0.0, 27.876]], "symbols": ["Sb", "Sb", "Sb", "Sb", "Sb", "Sb", "Sb", "Sb", "Sb", "Sb", "Sb", "Sb", "Sb", "Sb", "Sb", "Sb", "Sb", "Sb", "Sb", "Sb", "Sb", "Sb", "Sb", "Sb", "Sb", "Sb", "Au", "Au", "Au", "Au", "Au", "Au", "Au", "Au", "Au", "Au", "Au", "Au", "Au", "Au", "Au", "Au", "Au", "Au", "Au", "Au", "Au", "Au", "Au", "Au", "Au", "Au", "Au", "Au", "Au", "Au", "Au", "Au", "Au", "Au", "Au", "Au", "Au", "Au", "Au", "Au", "Au", "Au", "Au", "Au", "Au", "Au", "Au", "Au", "Au", "Au", "Au", "Au", "Au", "Au", "Au", "Au", "Au", "Au", "Au", "Au", "Au", "Au", "Au", "Au", "Au", "Au", "Au", "Au", "Au", "Au", "Au", "Au", "Au", "Au", "Au", "Au", "Au", "Au", "Au", "Au", "Au", "Au", "Au", "Au", "Au", "Au", "Au", "Au", "Au", "Au", "Au", "Au", "Au", "Au", "Au", "Au", "Au", "Au", "Au", "Au", "Au", "Au", "Au", "Au", "Au", "Au", "Au", "Au", "Au", "Au", "Au", "Au", "Au", "Au", "Au", "Au", "Au", "Au", "Au", "Au", "Au", "Au", "Au", "Au", "Au"], "positions_A": [[-17.142, -0.58, 19.085], [-15.107, 0.551, 20.818], [-19.262, 2.9, 19.19], [-17.156, 4.092, 20.728], [-21.244, 6.404, 19.039], [-19.254, 7.529, 20.853], [-15.127, 2.868, 19.098], [-13.198, 4.162, 20.844], [-17.162, 6.497, 19.151], [-15.141, 7.663, 20.84], [-19.19, 9.932, 19.291], [-17.137, 11.159, 20.855], [-13.155, 6.472, 19.076], [-11.082, 7.54, 20.774], [-15.149, 9.973, 19.131], [-13.125, 11.198, 20.817], [-17.202, 13.473, 19.075], [-15.182, 14.596, 20.802], [-9.058, 6.438, 19.015], [-7.079, 7.65, 20.751], [-11.044, 9.991, 19.269], [-8.96, 11.141, 20.876], [-13.11, 13.496, 19.071], [-11.139, 14.678, 20.814], [-15.187, 17.033, 19.314], [-13.026, 18.226, 20.772], [-3.266, 11.315, 16.555], [-5.28, 9.175, 16.602], [-12.601, -2.107, 16.554], [-7.313, 7.053, 16.532], [-4.466, 6.368, 16.593], [-1.637, 5.609, 16.549], [-9.359, 4.91, 16.534], [-6.519, 4.268, 16.558], [-3.677, 3.529, 16.542], [-0.812, 2.792, 16.592], [-11.381, 2.8, 16.601], [-8.55, 2.086, 16.588], [-5.682, 1.422, 16.594], [-2.852, 0.705, 16.521], [0.011, 0.021, 16.539], [-10.578, -0.014, 16.54], [-7.7, -0.722, 16.55], [-4.871, -1.417, 16.551], [-2.054, -2.111, 16.59], [-9.786, -2.831, 16.545], [-6.947, -3.533, 16.584], [-4.096, -4.251, 16.547], [-8.967, -5.648, 16.607], [-6.102, -6.332, 16.548], [-8.094, -8.47, 16.553], [-13.026, 2.35, 14.171], [-4.885, 10.811, 14.171], [-12.212, -0.47, 14.171], [-6.92, 8.696, 14.171], [-4.071, 7.991, 14.171], [-11.398, -3.29, 14.171], [-8.955, 6.58, 14.171], [-6.106, 5.875, 14.171], [-3.256, 5.17, 14.171], [-10.584, -6.11, 14.171], [-10.991, 4.465, 14.171], [-8.141, 3.76, 14.171], [-5.292, 3.055, 14.171], [-2.442, 2.35, 14.171], [-9.77, -8.931, 14.171], [-10.177, 1.645, 14.171], [-7.327, 0.94, 14.171], [-4.478, 0.235, 14.171], [-1.628, -0.47, 14.171], [-9.362, -1.175, 14.171], [-6.513, -1.88, 14.171], [-3.664, -2.585, 14.171], [-8.548, -3.995, 14.171], [-5.699, -4.7, 14.171], [-7.734, -6.816, 14.171], [-12.619, 3.995, 11.794], [-4.478, 12.456, 11.794], [-11.805, 1.175, 11.794], [-6.513, 10.341, 11.794], [-3.664, 9.636, 11.794], [-10.991, -1.645, 11.794], [-8.548, 8.226, 11.794], [-5.699, 7.521, 11.794], [-2.849, 6.816, 11.794], [-10.177, -4.465, 11.794], [-10.584, 6.11, 11.794], [-7.734, 5.405, 11.794], [-4.885, 4.7, 11.794], [-2.035, 3.995, 11.794], [-9.362, -7.286, 11.794], [-9.77, 3.29, 11.794], [-6.92, 2.585, 11.794], [-4.071, 1.88, 11.794], [-1.221, 1.175, 11.794], [-8.955, 0.47, 11.794], [-6.106, -0.235, 11.794], [-3.256, -0.94, 11.794], [-8.141, -2.35, 11.794], [-5.292, -3.055, 11.794], [-7.327, -5.17, 11.794], [-8.141, -8.461, 9.415], [0.0, 0.0, 9.415], [-11.398, 2.82, 9.415], [-2.035, -2.115, 9.415], [-3.256, 11.281, 9.415], [-10.584, 0.0, 9.415], [-4.071, -4.23, 9.415], [-5.292, 9.166, 9.415], [-12.619, -2.115, 9.415], [-9.77, -2.82, 9.415], [-6.106, -6.346, 9.415], [-7.327, 7.05, 9.415], [-4.478, 6.346, 9.415], [-1.628, 5.64, 9.415], [-8.955, -5.64, 9.415], [-9.362, 4.935, 9.415], [-6.513, 4.23, 9.415], [-3.664, 3.525, 9.415], [-10.991, -7.756, 9.415], [-8.548, 2.115, 9.415], [-5.699, 1.41, 9.415], [-2.849, 0.705, 9.415], [-7.734, -0.705, 9.415], [-4.885, -1.41, 9.415], [-6.92, -3.525, 9.415], [-7.734, -6.816, 7.0], [-9.77, -8.931, 7.0], [-10.991, 4.465, 7.0], [-1.628, -0.47, 7.0], [-13.026, 2.35, 7.0], [-10.177, 1.645, 7.0], [-3.664, -2.585, 7.0], [-4.885, 10.811, 7.0], [-12.212, -0.47, 7.0], [-9.362, -1.175, 7.0], [-5.699, -4.7, 7.0], [-6.92, 8.696, 7.0], [-4.071, 7.991, 7.0], [-11.398, -3.29, 7.0], [-8.548, -3.995, 7.0], [-8.955, 6.58, 7.0], [-6.106, 5.875, 7.0], [-3.256, 5.17, 7.0], [-10.584, -6.11, 7.0], [-8.141, 3.76, 7.0], [-5.292, 3.055, 7.0], [-2.442, 2.35, 7.0], [-7.327, 0.94, 7.0], [-4.478, 0.235, 7.0], [-6.513, -1.88, 7.0]]}, "structure_after_dft": {"cell_A": [[-4.071, 14.101, 0.0], [-10.177, -10.576, 0.0], [0.0, 0.0, 27.876]], "symbols": ["Sb", "Sb", "Sb", "Sb", "Sb", "Sb", "Sb", "Sb", "Sb", "Sb", "Sb", "Sb", "Sb", "Sb", "Sb", "Sb", "Sb", "Sb", "Sb", "Sb", "Sb", "Sb", "Sb", "Sb", "Sb", "Sb", "Au", "Au", "Au", "Au", "Au", "Au", "Au", "Au", "Au", "Au", "Au", "Au", "Au", "Au", "Au", "Au", "Au", "Au", "Au", "Au", "Au", "Au", "Au", "Au", "Au", "Au", "Au", "Au", "Au", "Au", "Au", "Au", "Au", "Au", "Au", "Au", "Au", "Au", "Au", "Au", "Au", "Au", "Au", "Au", "Au", "Au", "Au", "Au", "Au", "Au", "Au", "Au", "Au", "Au", "Au", "Au", "Au", "Au", "Au", "Au", "Au", "Au", "Au", "Au", "Au", "Au", "Au", "Au", "Au", "Au", "Au", "Au", "Au", "Au", "Au", "Au", "Au", "Au", "Au", "Au", "Au", "Au", "Au", "Au", "Au", "Au", "Au", "Au", "Au", "Au", "Au", "Au", "Au", "Au", "Au", "Au", "Au", "Au", "Au", "Au", "Au", "Au", "Au", "Au", "Au", "Au", "Au", "Au", "Au", "Au", "Au", "Au", "Au", "Au", "Au", "Au", "Au", "Au", "Au", "Au", "Au", "Au", "Au", "Au", "Au"], "positions_A": [[-17.169, -0.601, 19.031], [-15.115, 0.544, 20.698], [-19.248, 2.896, 19.148], [-17.168, 4.082, 20.699], [-21.255, 6.416, 18.942], [-19.259, 7.532, 20.746], [-15.159, 2.887, 19.039], [-13.192, 4.146, 20.736], [-17.18, 6.458, 19.098], [-15.14, 7.653, 20.721], [-19.201, 9.932, 19.205], [-17.153, 11.16, 20.746], [-13.152, 6.456, 18.988], [-11.071, 7.533, 20.658], [-15.151, 9.98, 19.056], [-13.128, 11.198, 20.722], [-17.189, 13.478, 18.994], [-15.173, 14.61, 20.711], [-9.048, 6.454, 18.894], [-7.084, 7.622, 20.668], [-11.058, 9.99, 19.192], [-8.985, 11.131, 20.792], [-13.128, 13.495, 18.985], [-11.152, 14.689, 20.694], [-15.186, 17.028, 19.219], [-13.043, 18.249, 20.647], [-3.28, 11.327, 16.51], [-5.288, 9.177, 16.514], [-12.609, -2.089, 16.503], [-7.314, 7.048, 16.483], [-4.457, 6.377, 16.534], [-1.66, 5.596, 16.51], [-9.373, 4.898, 16.484], [-6.524, 4.278, 16.5], [-3.682, 3.542, 16.51], [-0.793, 2.786, 16.519], [-11.394, 2.783, 16.533], [-8.547, 2.077, 16.51], [-5.676, 1.441, 16.514], [-2.849, 0.719, 16.461], [0.013, 0.02, 16.498], [-10.563, -0.026, 16.494], [-7.678, -0.724, 16.505], [-4.866, -1.415, 16.522], [-2.072, -2.112, 16.522], [-9.808, -2.845, 16.496], [-6.953, -3.508, 16.533], [-4.104, -4.251, 16.504], [-8.972, -5.644, 16.506], [-6.111, -6.31, 16.495], [-8.08, -8.474, 16.5], [-13.026, 2.35, 14.137], [-4.885, 10.811, 14.137], [-12.212, -0.47, 14.137], [-6.92, 8.696, 14.137], [-4.071, 7.991, 14.137], [-11.398, -3.29, 14.137], [-8.955, 6.58, 14.137], [-6.106, 5.875, 14.137], [-3.256, 5.17, 14.137], [-10.584, -6.11, 14.137], [-10.991, 4.465, 14.137], [-8.141, 3.76, 14.137], [-5.292, 3.055, 14.137], [-2.442, 2.35, 14.137], [-9.77, -8.931, 14.137], [-10.177, 1.645, 14.137], [-7.327, 0.94, 14.137], [-4.478, 0.235, 14.137], [-1.628, -0.47, 14.137], [-9.362, -1.175, 14.137], [-6.513, -1.88, 14.137], [-3.664, -2.585, 14.137], [-8.548, -3.995, 14.137], [-5.699, -4.7, 14.137], [-7.734, -6.816, 14.137], [-12.619, 3.995, 11.803], [-4.478, 12.456, 11.803], [-11.805, 1.175, 11.803], [-6.513, 10.341, 11.803], [-3.664, 9.636, 11.803], [-10.991, -1.645, 11.803], [-8.548, 8.226, 11.803], [-5.699, 7.521, 11.803], [-2.849, 6.816, 11.803], [-10.177, -4.465, 11.803], [-10.584, 6.11, 11.803], [-7.734, 5.405, 11.803], [-4.885, 4.7, 11.803], [-2.035, 3.995, 11.803], [-9.362, -7.286, 11.803], [-9.77, 3.29, 11.803], [-6.92, 2.585, 11.803], [-4.071, 1.88, 11.803], [-1.221, 1.175, 11.803], [-8.955, 0.47, 11.803], [-6.106, -0.235, 11.803], [-3.256, -0.94, 11.803], [-8.141, -2.35, 11.803], [-5.292, -3.055, 11.803], [-7.327, -5.17, 11.803], [-8.141, -8.461, 9.471], [0.0, 0.0, 9.471], [-11.398, 2.82, 9.471], [-2.035, -2.115, 9.471], [-3.256, 11.281, 9.471], [-10.584, 0.0, 9.471], [-4.071, -4.23, 9.471], [-5.292, 9.166, 9.471], [-12.619, -2.115, 9.471], [-9.77, -2.82, 9.471], [-6.106, -6.346, 9.471], [-7.327, 7.05, 9.471], [-4.478, 6.346, 9.471], [-1.628, 5.64, 9.471], [-8.955, -5.64, 9.471], [-9.362, 4.935, 9.471], [-6.513, 4.23, 9.471], [-3.664, 3.525, 9.471], [-10.991, -7.756, 9.471], [-8.548, 2.115, 9.471], [-5.699, 1.41, 9.471], [-2.849, 0.705, 9.471], [-7.734, -0.705, 9.471], [-4.885, -1.41, 9.471], [-6.92, -3.525, 9.471], [-7.734, -6.816, 7.107], [-9.77, -8.931, 7.107], [-10.991, 4.465, 7.107], [-1.628, -0.47, 7.107], [-13.026, 2.35, 7.107], [-10.177, 1.645, 7.107], [-3.664, -2.585, 7.107], [-4.885, 10.811, 7.107], [-12.212, -0.47, 7.107], [-9.362, -1.175, 7.107], [-5.699, -4.7, 7.107], [-6.92, 8.696, 7.107], [-4.071, 7.991, 7.107], [-11.398, -3.29, 7.107], [-8.548, -3.995, 7.107], [-8.955, 6.58, 7.107], [-6.106, 5.875, 7.107], [-3.256, 5.17, 7.107], [-10.584, -6.11, 7.107], [-8.141, 3.76, 7.107], [-5.292, 3.055, 7.107], [-2.442, 2.35, 7.107], [-7.327, 0.94, 7.107], [-4.478, 0.235, 7.107], [-6.513, -1.88, 7.107]]}}], "notes_on_the_results": {"notes": ["the sheet is chemically bound, by over 1 J/m², so mixed states may lie in its gap, and the barriers only say where the free sheet's edges would lie"]}, "run_times": ["starting structure from the learned potential PET-MAD, 2 runs (126 to 151 atoms): 63 to 71 s each on 16 vCPUs (AMD EPYC).", "r²SCAN+rVV10 relaxation in our DFT code, 2 runs (126 to 151 atoms): 647 to 1,474 s each on 60 vCPUs (AMD EPYC).", "r²SCAN+rVV10 single point in our DFT code, 2 runs (126 to 151 atoms): 172 to 349 s each on 60 vCPUs (AMD EPYC).", "r²SCAN+rVV10 single points on the whole and its two parts in our DFT code, 2 runs (126 to 151 atoms): 383 to 501 s each on 60 vCPUs (AMD EPYC, Intel Xeon)."]}